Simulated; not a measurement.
{"formula": "Rb2K2ZnSb2", "space_group": "R-3m", "property": "electric field gradients and quadrupole couplings", "method": {"name": "r²SCAN+rVV10", "program": "dft", "known_error": "In our tests on 74 crystals, 83 quadrupole couplings of various elements lay typically 10% from the measured ones, and within 25% four times in five, though small ones can be far off."}, "notes": ["The gradients are for atoms at rest. Vzz is the tensor's principal value of largest size. A coupling is the size of eQVzz/h, for the isotope's tabulated quadrupole moment Q (Stone, IAEA, INDC(NDS)-0833, 2021).", "Spin–orbit coupling is left out, which can move the gradients at and beside Sb. In our tests it moved some heavy elements' by next to nothing, and Bi's in Bi₂Se₃ by over half.", "The remaining notes are on the crystal's structure and ground state.", "The gap in r²SCAN+rVV10 is typically 20 to 30% too narrow, by our tests."], "values": {"sites": {"Rb": {"Vzz_1e21_V_per_m2": 5.45, "asymmetry": 0.0, "isotope": "87Rb", "quadrupole_coupling_size_MHz": 17.6, "highest_NQR_line_MHz": 8.8}, "K": {"Vzz_1e21_V_per_m2": 0.33, "asymmetry": 0.0, "isotope": "39K", "quadrupole_coupling_size_MHz": 0.484, "highest_NQR_line_MHz": 0.242}, "Zn": {"Vzz_1e21_V_per_m2": -14.3, "asymmetry": 0.0, "isotope": "67Zn", "quadrupole_coupling_size_MHz": 42.2, "highest_NQR_line_MHz": 12.7}, "Sb": {"Vzz_1e21_V_per_m2": 11.1, "asymmetry": 0.0, "Vzz_axis": "along c (towards a neighbouring Zn)", "isotope": "121Sb", "quadrupole_coupling_size_MHz": 146, "highest_NQR_line_MHz": 43.7}}}, "structure": {"cell": {"a": 6.101, "c": 28.515}, "sites": [["Rb", "6c", 0, 0, 0.3769], ["K", "6c", 0, 0, 0.2087], ["Zn", "3a", 0, 0, 0], ["Sb", "6c", 0, 0, 0.0866]], "relaxed_in": "r²SCAN+rVV10", "starting_structure": "a calculated one from the Open Quantum Materials Database"}, "ground_state": {"method": "r²SCAN+rVV10", "program": "dft", "energy_above_hull_meV_per_atom": 21, "magnetic_order": "none"}, "notes_on_the_results": {"notes": ["By Löwdin's projections, Sb's p orbital along the axis of Vzz holds 1.41 electrons, and the two across it 1.64 each on average. These counts move charge from anions to cations, so they compare only between sites with like neighbours, and to about 0.03 electron. In our tests such counts followed large changes of a gradient, but not always those of about 10%."]}, "run_times": {"this_property": ["r²SCAN+rVV10 single point with electric field gradients (7 atoms, 196 k-points): 17 s on 4 vCPUs (Intel Xeon).", "r²SCAN+rVV10 single point (7 atoms, 196 k-points): 23 s on 4 vCPUs (Intel Xeon).", "Together these used 2.7 vCPU-minutes."]}}